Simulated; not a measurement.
{"formula": "Nb4Ru4Ir5", "space_group": "I4/m", "property": "relaxed structure and formation energy", "method": {"name": "r²SCAN", "program": "dft", "known_error": "On alloys and other crystals with few anions or none in our tests, it missed measured formation enthalpies by 0.05 eV per atom and volumes by 1.5% on average. Its competing phases and elements may have used any of our builds. Put on one zero, their energies agreed within 0.13 meV per atom in nine of ten, but about one magnetic run in fifty ended in another state."}, "notes": ["A learned potential took the relaxation's first steps, and DFT finished it. No distortion of lower symmetry was looked for, except any that an order of spins or orbitals brings, so the crystal may be unstable against one.", "The values with spin–orbit coupling rest on a further run, with no atom moved. All the others leave it out.", "The hull is built from a list of measured and predicted phases of these elements, in the same method. Most of those were relaxed by a learned potential and then loosely by DFT, which in a few left the potential's cell as it was.", "In our tests the cohesive energies of 22 transition metals missed by 0.4 eV per atom on average, and a compound carries its elements' errors in proportion.", "The states at the Fermi level are averaged over about 0.1 eV.", "A label such as Ir1 counts that element's sites, in the structure's order.", "The formation energy is relative to bcc Nb, hcp Ru and fcc Ir.", "Our list of phases has no other structure of this formula, so none was compared."], "values": {"formation_energy_eV_per_atom": -0.42, "energy_above_hull_meV_per_atom": 84, "cohesive_energy_eV_per_atom": 7.08, "band_gap_eV": 0.0, "states_at_fermi_level_per_eV_per_atom": 0.55, "unenhanced_sommerfeld_coefficient_mJ_per_K2_per_mol_of_atoms": 1.31, "density_g_per_cm3": 14.71, "volume_Å3_per_atom": 15.08, "magnetic_order": "none", "formation_energy_with_spin_orbit_eV_per_atom": -0.419, "band_gap_with_spin_orbit_eV": 0.0, "states_at_fermi_level_with_spin_orbit_per_eV_per_atom": 0.55, "dimensions_of_bonding": 3, "is_polar": false, "nearest_neighbours_Å": {"Ru–Ru": 2.62, "Nb–Ir": 2.68}, "neighbours": {"Nb": "6 Ir at 2.68 to 2.85 Å, 4 Ru (1 at 2.70, 2 at 2.76 and 1 at 3.01 Å) and 2 Nb at 3.02 Å [cuboctahedron]", "Ru": "5 Ru (1 at 2.62 and 4 at 2.69 Å), 4 Nb (1 at 2.70, 2 at 2.76 and 1 at 3.01 Å) and 3 Ir (1 at 2.76 and 2 at 2.83 Å) [cuboctahedron]", "Ir1": "4 Nb at 2.69 Å and 8 Ir at 2.77 Å [cuboctahedron]", "Ir2": "5 Nb (2 at 2.68, 2 at 2.76 and 1 at 2.85 Å), 3 Ru (1 at 2.76 and 2 at 2.83 Å) and 4 Ir (2 at 2.77 and 2 at 2.79 Å) [cuboctahedron]"}, "lowest_mixture_of_other_formulas": [{"formula": "NbRuIr2", "space_group": "P4/mmm", "share_of_atoms": 0.423, "formation_energy_eV_per_atom": -0.547, "structure_is_from": "OQMD"}, {"formula": "Nb2RuIr3", "space_group": "Cmmm", "share_of_atoms": 0.346, "formation_energy_eV_per_atom": -0.595, "structure_is_from": "Alexandria"}, {"formula": "Nb3Ru5", "space_group": "Pbam", "share_of_atoms": 0.231, "formation_energy_eV_per_atom": -0.292, "structure_is_from": "our own calculations"}], "energy_above_that_mixture_meV_per_atom": 84}, "structure": {"cell": {"a": 10.039, "c": 3.89}, "sites": [["Nb", "8h", 0.1367, 0.2307, 0], ["Ru", "8h", 0.0768, 0.6057, 0], ["Ir", "2a", 0, 0, 0], ["Ir", "8h", 0.3081, 0.4569, 0]], "relaxed_in": "r²SCAN", "before_relaxation": {"source": "a calculated one from the Alexandria database", "space_group": "I4/m", "cell": {"a": 10.108, "c": 3.921}, "sites": [["Nb", "8h", 0.1378, 0.2305, 0], ["Ru", "8h", 0.0769, 0.6063, 0], ["Ir", "2a", 0, 0, 0], ["Ir", "8h", 0.3084, 0.4576, 0]]}}, "notes_on_the_results": {"notes": ["No lower state came from starting with parallel or opposed spins."]}, "run_times": {"relaxation_and_ground_state": ["The learned potential PET-MAD, first guess at the structure, which DFT may not use (13 atoms): 15 s on 4 vCPUs (AMD EPYC).", "r²SCAN single point, 6 runs (13 atoms): from 20 s (160 k-points, light settings) to 40 s (160 k-points, spin-polarised, light settings) on 4 vCPUs (Intel Xeon), summing to 2.9 min.", "r²SCAN single point, 6 runs: from 11 s (13 atoms, 160 k-points, spin-polarised, light settings) to 1.7 min (26 atoms, 96 k-points, spin-polarised, light settings) on 16 vCPUs (Intel Xeon), summing to 3.5 min.", "r²SCAN relaxation, 2 runs (13 atoms): 10 s (192 k-points, 8 steps) and 19 s (648 k-points, 5 steps) on 16 vCPUs.", "r²SCAN single point with band energies (13 atoms, 320 k-points, bands at 166 k-points): 15 s on 16 vCPUs (AMD EPYC).", "r²SCAN single point with density of states (13 atoms, 162 k-points, 1,296-point k-mesh for the density of states): 10 s on 16 vCPUs (Intel Xeon).", "r²SCAN+SOC single point with density of states (13 atoms, 162 k-points, 1,296-point k-mesh for the density of states): 41 s on 16 vCPUs (Intel Xeon).", "Together these used 94 vCPU-minutes."]}}